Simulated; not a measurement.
{"formula": "KThReN4", "space_group": "P2_1/m", "property": "effective masses", "method": {"name": "r²SCAN without spin–orbit coupling or phonons, as the bare bands' conductivity masses, averaged over each edge's carriers at 300 K", "program": "The DFT code and BoltzTraP2 26.3.1"}, "notes": ["A carrier's mass is the harmonic mean over directions.", "The distance to the next band is the least at one k-point, among the states within 0.1 eV of the edge.", "Values are capped at 50 mₑ. A heavier mass is only rough, and the interpolation's noise can make it far too light.", "In reality an actinide's 5f bands are much changed by spin–orbit coupling and by correlation, which are left out, so the figures for any edge that is made of them are only a rough guide.", "Coordinates of k are in the reciprocal axes of the conventional cell.", "The remaining notes are on the crystal's structure and ground state.", "The gap in r²SCAN is typically 20 to 30% too narrow, by our tests."], "caution": "Some of these results are doubtful; see the notes after them.", "structure": {"cell": {"a": 6.275, "b": 5.906, "c": 7.883, "beta": 96.3}, "sites": [["K", "2e", 0.1484, 0.25, 0.3877], ["Th", "2e", 0.2936, 0.25, 0.9334], ["Re", "2e", 0.7852, 0.25, 0.8512], ["N", "2e", 0.9382, 0.25, 0.0548], ["N", "2e", 0.9931, 0.25, 0.7098], ["N", "4f", 0.4017, 0.512, 0.1592]], "relaxed_in": "r²SCAN", "starting_structure": "a calculated one from the Alexandria database"}, "values": {"electron_mass_mₑ": 1.6, "electron_masses_by_direction_mₑ": {"along b": 1.1, "at 23° from [10−1]": 1.3, "at 10° from [101]": 4.4}, "electron_density_of_states_mass_mₑ": 1.7, "effective_density_of_conduction_states_at_300_K_per_cm3": 5.4e+19, "conduction_bottom_at": "zone-boundary point k = (0.5, 0, 0)", "distance_to_the_next_conduction_band_eV": 0.25, "hole_mass_mₑ": 7.7, "hole_masses_by_direction_mₑ": {"along a": 4.4, "along b": 6.5, "normal to the ab plane": "over 50"}, "hole_density_of_states_mass_mₑ": 15, "effective_density_of_valence_states_at_300_K_per_cm3": 1.5e+21, "valence_top_at": "near k = (0.2, 0, −0.42)", "distance_to_the_next_valence_band_eV": 0.02}, "ground_state": {"method": "r²SCAN", "program": "dft", "energy_above_hull_meV_per_atom": 19, "magnetic_order": "none"}, "notes_on_the_results": {"notes": ["Holes, whose edge lies at a point near k = (0.2, 0, −0.42): 4.44 mₑ along a, 6.48 along b and 87 normal to the ab plane, with a harmonic mean of 7.67. Their density-of-states mass, with all bands and valleys, is 15.2 mₑ. At the edge's own wavevector, the next band lies 0.27 eV lower. Among the states within 0.1 eV of the edge, that vertical distance falls to about 0.02 eV."], "on_the_method": {"known_error": "We have no test on bands as narrow as its holes', whose masses depend strongly on the functional, and whose real carriers often hop as small polarons."}}, "run_times": {"this_property": ["r²SCAN single point with band energies, 5 runs (14 atoms, 36 k-points): from 7 s (bands at 252 k-points) to 28 s (bands at 320 k-points) on 16 vCPUs, summing to 75 s.", "r²SCAN single point with band energies (14 atoms, 36 k-points, bands at 1 k-point): 15 s on 4 vCPUs (Intel Xeon).", "BoltzTraP2, band interpolation and Boltzmann transport (14 atoms, 6 bands, 567 irreducible k-points): 6 s on 4 vCPUs (AMD EPYC).", "Together these used 21 vCPU-minutes."]}}